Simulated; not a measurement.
{"material": "amorphous Si₇₂Ca₂₂P₆ oxide", "family": "silicate glasses and oxynitrides", "design": {"base": "Si", "second": "P", "second_percent": 6, "third": "Ca", "third_percent": 22, "fourth": null, "fourth_percent": 0, "nitrogen": 0}, "nominal_atomic_percent": {"Ca": 7.83, "O": 64.41, "P": 2.14, "Si": 25.62}, "method": "One cell of this glass, which learned potentials quenched from the melt and DFT then relaxed. One cell's values scatter about the glass's. Springs kept the hot anions from pairing. So fast a quench leaves more disorder than a real glass has, and the composition may really crystallise or unmix. VASP then calculated the cells in r²SCAN+rVV10 at one k-point, without spin. A cell counts as relaxed if no force is over 0.15 eV/Å. A learned potential proposes how the ions follow a strain or a field, and directions in which it slides are pinned. That can leave one cell's modulus a fifth too high. The moduli are Voigt's averages, an upper bound. Neighbours are counted within 1.32 times the cation's usual distance to its three nearest anions, and their means are over the cations. The mean bond length averages each kind of bond's median. The formation energy is from the elements' crystals and molecules, whose runs had their own cutoff and k-meshes, with no correction. The electrons' responses are plain r²SCAN's. The spectrum is of independent electrons on a finer mesh, with the empty bands raised by HSE06's shift. Tauc's line is fitted where α is 30,000 to 200,000 per cm, and no gap is given where it ends well below the cells' lowest transitions. The index is at 633 nm, from ε∞ in a finite field, with that spectrum's dispersion.", "check_against_measurements": {"summary": "Against measurements on dense films and bulk glasses of oxides and oxynitrides, this method's mean error, and its root-mean-square error in a change, were: density 1% low and 5% (45 cases); Young's modulus 18% low and 21% (29 cases); index 1% high and 3% (34 cases); dielectric constant κ 3% low and 37% (76 cases); Tauc gap 13% low and 23% (31 cases, and 1 with no value). Over amorphous materials of all sorts, they were 1% high and 2% for 50 bond lengths, and 1% high and 13% for 53 coordination numbers. No formation energy or thermal conductivity was compared.", "properties": {"density": {"bar": "met", "least_change_taken_as_resolved": "12%"}, "Young's modulus": {"bar": "missed, with an error in a change of 21% (23% among films), against a bar of 11% and 64% for predicting no change", "least_change_taken_as_resolved": "26%"}, "refractive index": {"bar": "missed, with an error in a change of 4.1% among films, against a bar of 3.5% and 19% for predicting no change", "least_change_taken_as_resolved": "7%"}, "dielectric constant κ": {"bar": "missed, with an error in a change of 37% (45% among films), against a bar of 15% and 90% for predicting no change", "least_change_taken_as_resolved": "57%"}, "Tauc gap": {"bar": "missed, with an error in a change of 23%, against a bar of 9% and 39% for predicting no change", "least_change_taken_as_resolved": "26%"}, "mean bond length": {"bar": "missed, with an error in a change of 2.7% among films, against a bar of 2% and 22% for predicting no change", "least_change_taken_as_resolved": "4%"}, "mean coordination number": {"bar": "missed, with an error in a change of 13% (15% among films), against a bar of 10% and 69% for predicting no change", "least_change_taken_as_resolved": "17%"}}}, "atoms_in_the_cell": {"Ca": 8, "O": 65, "P": 2, "Si": 26}, "density_g_per_cm3": 2.471, "youngs_modulus_gpa": 62.438, "mean_coordination": 4.361, "mean_bond_length_angstrom": 1.83, "formation_energy_ev_per_atom": -3.042, "static_dielectric_constant": 5.303, "refractive_index": 1.533, "tauc_gap_ev": 7.171, "bulk_modulus_gpa": 33.956, "shear_modulus_gpa": 26.157, "electronic_dielectric_constant": 2.32, "hse06_gap_between_levels_at_gamma_ev": 5.996, "failures": [], "structure_from_the_learned_potential": {"cubic_cell_side_angstrom": 11.326, "positions_angstrom": {"Ca": [[5.084, 2.659, 6.53], [6.81, 10.604, 4.959], [3.308, 0.067, 3.511], [0.45, 3.685, 6.821], [8.789, 1.898, 7.571], [4.733, 3.476, 2.64], [2.24, 11.081, 0.33], [10.109, 6.496, 4.687]], "O": [[10.324, 6.425, 9.921], [7.735, 7.033, 1.53], [3.063, 9.157, 0.656], [4.386, 1.979, 8.589], [9.16, 6.891, 6.578], [4.173, 5.599, 9.494], [5.454, 3.469, 10.388], [5.951, 5.556, 2.824], [8.781, 2.34, 3.53], [0.222, 11.013, 8.014], [5.165, 7.8, 1.684], [5.881, 5.765, 0.208], [8.231, 4.971, 3.944], [2.766, 3.468, 6.27], [1.351, 11.208, 2.483], [8.334, 0.711, 5.612], [3.595, 4.524, 0.527], [2.824, 0.327, 7.333], [1.178, 3.351, 4.413], [9.572, 9.479, 7.135], [7.116, 8.552, 6.647], [11.118, 0.299, 10.542], [4.661, 9.782, 7.554], [7.987, 3.578, 10.163], [10.314, 6.195, 1.202], [3.749, 10.905, 9.712], [10.492, 4.365, 3.234], [6.844, 3.02, 7.938], [10.19, 11.165, 1.599], [10.887, 8.903, 9.349], [5.063, 0.394, 5.82], [3.292, 8.754, 3.223], [6.207, 1.98, 1.819], [10.582, 0.546, 4.141], [5.076, 6.894, 7.394], [1.211, 5.625, 11.13], [2.48, 6.855, 7.988], [0.736, 8.552, 6.987], [10.429, 4.04, 11.054], [2.751, 6.7, 1.698], [9.463, 8.365, 0.187], [0.57, 5.916, 6.288], [2.528, 7.434, 5.439], [10.06, 2.624, 5.847], [8.453, 8.0, 8.959], [3.317, 4.705, 4.065], [6.288, 11.065, 0.668], [0.105, 2.13, 2.235], [4.251, 8.209, 9.521], [8.463, 3.967, 1.48], [9.687, 7.95, 3.022], [10.877, 2.178, 8.518], [3.405, 2.233, 4.15], [6.558, 6.278, 5.359], [5.061, 8.364, 5.128], [1.861, 1.258, 9.543], [5.963, 3.725, 4.661], [1.521, 4.328, 2.006], [9.202, 1.794, 0.245], [4.065, 0.74, 1.426], [6.25, 9.992, 9.666], [6.884, 1.233, 9.82], [5.674, 11.127, 3.06], [3.109, 10.01, 5.397], [8.58, 10.799, 10.699]], "P": [[5.574, 0.618, 1.761], [2.753, 3.501, 4.748]], "Si": [[10.909, 5.578, 11.159], [5.947, 7.493, 6.189], [9.73, 7.944, 9.969], [11.24, 0.528, 2.659], [3.278, 0.915, 8.796], [8.994, 3.363, 0.064], [0.307, 0.914, 9.095], [9.319, 7.466, 1.573], [3.972, 6.909, 8.585], [6.654, 2.831, 9.511], [0.506, 3.516, 2.921], [2.256, 5.352, 1.004], [6.996, 11.129, 10.542], [6.621, 5.099, 4.277], [9.453, 1.547, 4.81], [3.471, 8.53, 4.794], [3.955, 10.836, 6.534], [4.734, 9.707, 9.181], [1.512, 7.128, 6.698], [8.944, 3.843, 3.012], [4.792, 4.86, 10.773], [11.05, 9.486, 7.839], [9.761, 0.308, 0.123], [6.215, 6.585, 1.563], [3.558, 8.127, 1.712], [8.601, 8.144, 7.32]]}}, "structure_relaxed_by_dft": {"cubic_cell_side_angstrom": 11.309, "positions_angstrom": {"Ca": [[5.083, 2.633, 6.51], [6.81, 10.581, 4.919], [3.306, 0.063, 3.509], [0.466, 3.663, 6.808], [8.769, 1.935, 7.555], [4.725, 3.471, 2.628], [2.237, 11.071, 0.33], [10.109, 6.465, 4.688]], "O": [[10.302, 6.404, 9.907], [7.737, 7.02, 1.534], [3.096, 9.167, 0.646], [4.374, 2.003, 8.589], [9.131, 6.886, 6.552], [4.16, 5.566, 9.474], [5.472, 3.458, 10.4], [5.943, 5.54, 2.813], [8.765, 2.327, 3.51], [0.233, 10.997, 8.01], [5.181, 7.815, 1.722], [5.856, 5.789, 0.201], [8.214, 4.957, 3.943], [2.775, 3.453, 6.256], [1.355, 11.174, 2.484], [8.308, 0.724, 5.614], [3.595, 4.501, 0.528], [2.824, 0.345, 7.321], [1.179, 3.353, 4.409], [9.55, 9.473, 7.135], [7.093, 8.547, 6.649], [11.097, 0.302, 10.537], [4.628, 9.752, 7.544], [7.998, 3.56, 10.124], [10.321, 6.189, 1.209], [3.746, 10.894, 9.698], [10.471, 4.353, 3.22], [6.819, 3.028, 7.913], [10.166, 11.138, 1.617], [10.876, 8.883, 9.338], [5.053, 0.373, 5.795], [3.27, 8.748, 3.216], [6.2, 1.98, 1.821], [10.571, 0.549, 4.15], [5.061, 6.877, 7.385], [1.222, 5.614, 11.099], [2.467, 6.847, 7.984], [0.737, 8.544, 6.971], [10.427, 4.024, 11.057], [2.771, 6.698, 1.671], [9.462, 8.353, 0.194], [0.561, 5.9, 6.28], [2.527, 7.408, 5.436], [10.038, 2.645, 5.823], [8.434, 7.983, 8.951], [3.313, 4.704, 4.061], [6.257, 11.067, 0.646], [0.121, 2.116, 2.231], [4.242, 8.184, 9.521], [8.433, 3.973, 1.467], [9.687, 7.939, 3.037], [10.853, 2.179, 8.508], [3.394, 2.232, 4.128], [6.538, 6.277, 5.34], [5.044, 8.364, 5.122], [1.856, 1.258, 9.537], [5.947, 3.709, 4.652], [1.523, 4.328, 2.002], [9.179, 1.785, 0.269], [4.052, 0.764, 1.423], [6.245, 9.97, 9.632], [6.886, 1.224, 9.777], [5.656, 11.108, 3.038], [3.075, 9.993, 5.393], [8.566, 10.77, 10.693]], "P": [[5.559, 0.627, 1.75], [2.753, 3.497, 4.737]], "Si": [[10.902, 5.568, 11.145], [5.929, 7.486, 6.182], [9.714, 7.928, 9.959], [11.23, 0.518, 2.665], [3.275, 0.925, 8.788], [8.983, 3.352, 0.061], [0.302, 0.916, 9.09], [9.321, 7.457, 1.583], [3.96, 6.888, 8.579], [6.646, 2.826, 9.487], [0.508, 3.511, 2.915], [2.263, 5.345, 0.997], [6.986, 11.108, 10.513], [6.606, 5.088, 4.271], [9.433, 1.549, 4.803], [3.45, 8.517, 4.785], [3.938, 10.812, 6.522], [4.722, 9.682, 9.171], [1.503, 7.114, 6.691], [8.923, 3.836, 2.998], [4.792, 4.848, 10.759], [11.034, 9.472, 7.829], [9.742, 0.299, 0.139], [6.213, 6.587, 1.565], [3.57, 8.131, 1.71], [8.581, 8.135, 7.312]]}}, "run_times": ["melt and quench on the learned potential PET-MAD-S 1.6 (with VASP's single points, to correct its pressure), 6 runs (101 atoms): 6,696 to 8,250 s each on 4 vCPUs (AMD EPYC).", "r²SCAN+rVV10 relaxation in VASP, 6 runs (101 atoms): 249 to 1,569 s each on 16 vCPUs (AMD EPYC, Intel Xeon).", "r²SCAN response to a field in VASP, 4 runs (101 atoms): 1,178 to 2,177 s each on 16 vCPUs (AMD EPYC, Intel Xeon).", "r²SCAN+rVV10 force constants in VASP, 4 runs (101 atoms): 487 to 1,097 s each on 16 vCPUs (AMD EPYC, Intel Xeon).", "r²SCAN+rVV10 elastic constants in VASP, 6 runs (101 atoms): 759 to 1,266 s each on 16 vCPUs (AMD EPYC, Intel Xeon).", "HSE06 levels in VASP, 4 runs (101 atoms): 173 to 324 s each on 16 vCPUs (AMD EPYC, Intel Xeon).", "r²SCAN optical spectrum in VASP, 4 runs (101 atoms): 641 to 864 s each on 16 vCPUs (AMD EPYC, Intel Xeon).", "r²SCAN response to a field in VASP (again, by damped steps, as the Born charges had missed their sum rule) (101 atoms): 3,232 s on 16 vCPUs (AMD EPYC)."]}